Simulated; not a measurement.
{"film": "amorphous In₂O₃", "atoms_in_a_cell": {"In": 72, "O": 108}, "method": "Plane-wave PAW calculations in our DFT code, on periodic amorphous cells of about 72 metal atoms, which a learned potential quenched and r²SCAN relaxed. The other methods are single points there, and the nuclei are at rest. DD-PBE0 has 1/ε∞ of exact exchange, and HISS is a double range-separated hybrid. DD-RSH-CAM has Thomas and Fermi's range here, counting the d shells, which isn't fitted to ε(q) as the published method's is. In the gaps that share is 0.243 and that range 1.27 Å⁻¹, while for ε∞ DD-PBE0's share is 1.11 over r²SCAN's ε∞ of the cell. The structures are from the one k-point (¼, ¼, ¼), and the levels and masses from a 2×2×2 mesh that includes Γ. Permittivities are by perturbation theory, with the field on a shifted 2×2×2 mesh. The middle of the smooth cutoff is at 540 eV, or 510 in the hybrids and 570 in TASK, and the ageing's trials were at 330.", "film's_making": "The film is modelled by 7 cubic, periodic and stoichiometric cells of 180 atoms, with no surface and no hydrogen of their own. A learned potential cooled each from a melt, at 30 K/ps from 1,900 to 700 K, at no pressure. Most compositions were cooled more slowly, but those like this one then tend to crystallise. 5 more of this film's cells were dropped for beginning to crystallise. r²SCAN relaxed the cells to zero pressure, though a cube keeps a shear stress of about 1 GPa, and aged them: it put a vacancy (neutral, and +2) or a proton at each O, or a hydride beside each metal atom, relaxed, undid that and relaxed again, and kept any form that was over 0.04 eV lower with no O–O or metal–metal bond. A wider search can still find lower ones. A sputtered or ALD film isn't made so, and its structure may differ.", "definitions": "The gap is from the highest filled level to the lowest empty one. The former is a localised tail state, so it isn't a Tauc gap. An edge's zero is the electrostatic potential within 0.5 Å of the O nuclei, less the free atom's, as a mean. It depends on the PAW datasets, so only changes between films in one method mean anything. Those aren't band offsets, since the zero moves with O's neighbours, as a core level does. The mass is the mean of three at the conduction band's minimum, with no carriers. The ions' part is harmonic and at fixed strain, and one soft mode can raise it greatly, so a film's is its cells' median. A metal atom is bonded to each O within 2.65 Å for In, 2.4 for Ga and 2.5 for Zn. The number of atoms that a state is spread over is the inverse of the sum of their shares' squares. Bragg strength is the mean of the three largest |⟨exp(ik·r)⟩|², and crystal-like atoms are counted by Steinhardt's q₆, each for the more ordered of the cations and the anions. A cell that passed 0.35 or 25% was dropped.", "known_errors": "In one cell of InGaZnO₄, Γ alone gave gaps within 0.05 eV (1.1%) of this mesh's in r²SCAN, TASK, HSE06, PBE0, DD-RSH-CAM and G₀W₀, and finer meshes raised r²SCAN's ε∞ by 0.4%. G₀W₀'s gap there, at Γ, was 21% wider from HSE06 than from r²SCAN. Before any ageing, eight cells of InGaZnO₄ that were three times as large had mean gaps at Γ 11 ± 4% narrower in r²SCAN and 7 ± 2% in HSE06 than eight of this size (with standard errors). So the gap isn't converged in size, probably since a larger cell holds a deeper tail state. In r²SCAN those cells were 1.3 ± 0.8% denser, and their mean bonds 0.1 to 0.2% longer. For ten cells drawn at random across the films, r²SCAN in VASP (at 600 eV, with its own PAW datasets) gave gaps at Γ 1.2 to 2.7% narrower than our DFT code's, and pressures of 0.8 to 1.1 GPa, which our DFT code's stiffnesses turn into 0.8 to 1.2% more volume. With harder datasets, at 750 eV and Γ alone, one of them had −0.6 GPa.", "lab_check": "Against measured films, r²SCAN's densities of InGaZnO₄, In₂O₃ and Ga₂O₃ were 2.3% off and the peaks of six bond lengths 0.9% (root mean squares), within our bars of 5 and 2%. Ten measured gaps, of eight compositions from In:Ga:Zn 1:0:1 to Ga₂O₃, were compared with the nearest of ours. On average HSE06's were 21% too narrow, which misses our bar of 15%, r²SCAN's 56%, TASK's 25% and those of G₀W₀ on r²SCAN 6%, while HISS's were 8% too wide, DD-PBE0's 9% and DD-RSH-CAM's 34%. A measured gap is an extrapolated onset, which leaves out the tail states that set these. HSE06's changes with composition were off by 18% of the measured changes (0.14 eV), within our bar of 50%. With no bar set, for InGaZnO₄ and Ga₂O₃ the root of DD-PBE0's ε∞ was 3 to 5% under the refractive index at 620 to 980 nm, and that ε∞ with the ions' part was 1 and 10% over the static permittivity. The masses and edges weren't checked.", "cell": 4, "structure_in_r²SCAN": {"cube's_side_Å": 13.4364, "positions_Å": ["In 6.767 3.702 5.046", "In 9.040 2.969 7.516", "In 12.414 0.912 2.423", "In 2.843 2.376 12.394", "In 0.631 9.927 7.434", "In 8.679 1.223 2.362", "In 12.750 10.761 2.022", "In 12.473 7.642 4.517", "In 6.537 6.508 2.264", "In 6.961 11.598 7.970", "In 13.169 12.367 5.081", "In 5.988 3.894 8.322", "In 8.816 8.251 7.691", "In 7.761 9.200 4.095", "In 11.670 5.647 7.006", "In 13.169 7.209 1.376", "In 5.221 1.400 3.184", "In 7.750 10.100 10.682", "In 5.007 4.330 11.344", "In 8.008 2.973 10.900", "In 4.659 11.144 12.689", "In 2.678 13.149 1.493", "In 6.855 3.545 0.630", "In 8.004 0.578 5.426", "In 2.811 6.612 2.939", "In 3.591 12.341 8.204", "In 13.293 10.447 12.140", "In 4.801 9.710 3.002", "In 5.742 0.569 10.561", "In 3.498 4.224 6.050", "In 2.370 12.868 11.224", "In 3.864 9.402 6.834", "In 5.585 6.774 5.484", "In 3.275 6.390 9.539", "In 1.690 1.821 3.732", "In 2.267 9.193 0.499", "In 9.833 11.669 2.876", "In 10.257 3.122 4.590", "In 10.854 10.230 5.864", "In 9.373 5.667 9.334", "In 10.438 11.722 13.103", "In 0.124 7.676 9.887", "In 13.295 13.128 8.966", "In 9.440 13.322 10.296", "In 13.006 0.295 12.338", "In 5.136 7.813 12.147", "In 10.065 8.532 1.811", "In 2.844 9.559 10.223", "In 2.740 2.087 9.152", "In 10.439 8.202 11.846", "In 6.647 12.048 2.608", "In 11.665 5.289 11.958", "In 10.334 5.325 1.660", "In 5.066 1.309 6.625", "In 7.923 6.431 12.665", "In 7.602 13.308 13.188", "In 10.943 10.246 9.398", "In 0.238 4.578 4.118", "In 13.298 3.823 1.028", "In 11.527 2.523 9.611", "In 1.740 9.383 4.162", "In 7.331 9.673 0.356", "In 1.959 5.731 12.682", "In 4.575 12.066 5.069", "In 0.813 4.535 9.432", "In 10.469 13.414 7.315", "In 13.411 2.346 6.517", "In 1.556 6.750 6.881", "In 10.431 2.119 13.073", "In 3.712 3.890 1.693", "In 8.915 6.213 4.750", "In 6.138 7.535 9.072", "O 9.849 10.024 7.594", "O 5.562 10.682 1.239", "O 0.934 7.587 3.438", "O 4.373 8.149 10.052", "O 0.994 0.165 2.534", "O 12.149 7.257 11.310", "O 4.668 3.217 13.156", "O 8.068 10.377 2.194", "O 0.598 10.993 3.706", "O 5.859 8.059 3.673", "O 2.642 10.480 8.236", "O 6.866 5.614 4.176", "O 1.939 7.972 8.728", "O 2.039 4.661 2.875", "O 5.967 0.247 4.963", "O 11.823 12.421 3.051", "O 0.258 11.947 7.162", "O 8.617 7.532 2.926", "O 5.119 11.132 7.023", "O 3.746 11.450 10.640", "O 2.691 3.618 10.633", "O 9.430 8.982 10.168", "O 8.440 2.151 0.409", "O 10.726 10.453 1.323", "O 10.600 1.869 2.908", "O 7.765 6.589 8.319", "O 3.655 9.218 12.481", "O 12.919 1.181 10.478", "O 10.725 4.116 8.292", "O 12.600 4.066 10.587", "O 7.041 4.418 12.138", "O 5.466 13.346 8.581", "O 2.029 0.067 9.088", "O 7.788 0.906 11.307", "O 12.708 9.336 5.800", "O 9.696 1.397 8.888", "O 7.868 2.228 4.027", "O 10.065 2.985 11.214", "O 12.103 3.758 5.565", "O 8.806 4.312 5.880", "O 3.601 10.209 4.811", "O 9.801 1.601 6.042", "O 12.800 9.455 8.994", "O 6.956 2.341 6.909", "O 9.667 6.047 11.425", "O 6.887 7.308 11.097", "O 5.918 2.705 10.199", "O 4.736 2.716 4.922", "O 3.269 1.797 2.296", "O 0.207 9.432 0.627", "O 3.029 8.907 2.450", "O 5.735 3.263 2.311", "O 10.626 0.146 12.031", "O 13.425 2.783 2.838", "O 8.945 8.384 13.282", "O 12.223 1.171 7.801", "O 7.081 9.517 8.691", "O 2.614 5.247 7.823", "O 8.033 5.339 1.073", "O 11.125 4.050 0.234", "O 5.159 5.439 9.502", "O 10.493 6.985 8.214", "O 7.884 7.894 5.758", "O 1.766 0.630 12.904", "O 12.398 1.685 0.393", "O 11.087 12.331 9.162", "O 6.391 7.667 0.476", "O 1.653 3.281 5.331", "O 2.757 11.503 0.224", "O 8.404 11.316 12.570", "O 6.215 10.794 4.214", "O 3.462 6.232 5.059", "O 4.990 7.767 7.213", "O 0.968 2.831 8.291", "O 9.361 13.037 1.077", "O 3.488 13.365 6.340", "O 8.403 12.912 3.671", "O 1.962 3.784 0.227", "O 7.941 11.977 9.790", "O 8.397 12.680 6.947", "O 5.677 12.957 12.402", "O 1.146 9.088 11.305", "O 13.357 5.533 13.240", "O 1.485 6.122 10.669", "O 11.194 12.252 5.752", "O 0.052 6.096 5.596", "O 10.804 6.812 5.420", "O 0.223 0.918 5.016", "O 11.063 7.018 0.623", "O 4.513 5.843 1.951", "O 1.893 8.711 6.167", "O 4.115 2.788 7.761", "O 6.191 9.832 11.994", "O 6.665 0.470 1.691", "O 11.271 10.251 11.660", "O 9.716 4.749 3.441", "O 1.849 7.112 0.820", "O 0.427 12.114 10.953", "O 12.628 12.007 0.096", "O 12.541 5.444 2.503", "O 13.327 6.119 8.297", "O 4.313 12.752 2.977", "O 8.032 4.002 9.084", "O 3.950 6.034 12.009", "O 9.733 9.995 4.194", "O 3.692 1.078 10.900", "O 12.000 8.587 2.723", "O 5.576 4.860 6.487"], "greatest_shear_stress_from_being_held_cubic_GPa": 1.2}, "network_in_r²SCAN": {"percent_of_atoms_by_their_number_of_bonds": {"In": {"4": 1, "5": 42, "6": 56, "7": 1}, "O": {"3": 30, "4": 69, "5": 1}}, "bonds'_quartiles_Å": {"In–O": [2.114, 2.162, 2.234]}, "percent_of_linked_polyhedra_that_share": {"a corner": 65, "an edge": 35, "a face": 0}, "radius_of_a_cell's_widest_void_to_the_nuclei_Å": 2.4, "Bragg_strength": 0.28, "percent_of_crystal-like_atoms": 25, "mean_Bader_charges_e": {"In": 1.93, "O": -1.29}}, "edge_states_in_HSE06": {"highest_filled": {"atoms_that_it_is_spread_over": 5, "percent_on": {"In": 6, "O": 94}}, "lowest_empty": {"atoms_that_it_is_spread_over": 168, "percent_on": {"In": 47, "O": 53}}}, "warnings_on_these_values": ["permittivities: soft_polar_mode"], "values": {"gap, in eV": {"r²SCAN": 0.99, "TASK": 1.88, "HSE06": 1.93, "HISS": 2.84, "DD-PBE0": 2.55, "DD-RSH-CAM": 3.23, "G₀W₀ on r²SCAN": 2.08}, "valence edge against a reference at the O atoms, in eV": {"r²SCAN": -10.43, "TASK": -10.96, "HSE06": -11.13, "HISS": -12.16, "DD-PBE0": -11.5, "DD-RSH-CAM": -12.21}, "conduction edge against a reference at the O atoms, in eV": {"r²SCAN": -9.44, "TASK": -9.09, "HSE06": -9.21, "HISS": -9.33, "DD-PBE0": -8.95, "DD-RSH-CAM": -8.98}, "electron's effective mass, in m₀": {"r²SCAN": 0.189, "TASK": 0.238, "HSE06": 0.212}, "optical permittivity ε∞": {"r²SCAN": 4.54, "DD-PBE0": 4.15}, "ions' part of the static permittivity": {"r²SCAN": 11.8}, "density, in g/cm³": {"r²SCAN": 6.84}, "mean In–O bond, in Å": {"r²SCAN": 2.186}, "mean number of bonds of In": {"r²SCAN": 5.57}, "mean number of bonds of O": {"r²SCAN": 3.71}}, "ageing_in_r²SCAN": {"trials": 422, "of_which_lowered_the_cell": 1, "lower_forms_taken": 1, "each_cell's_fall_in_energy_eV": [0.35], "like_trials_afterwards_at_random_sites": 24, "falls_of_over_0.04_eV_in_those": []}, "note_on_the_runs": "A run of the ageing, or of its test, holds dozens to hundreds of relaxations, of which only the longest gives the steps and atoms below. A figure in a warning there is one run's.", "run_times": ["anneals by molecular dynamics, and relaxations with a learned potential, and not DFT, 3 runs (180 atoms): 175 to 1,115 s each on one shared H100.", "r²SCAN relaxation of the atoms and the volume, in our DFT code, 2 runs (180 atoms): 9 to 12 s each on one H200.", "r²SCAN relaxations that age the cell, in our DFT code, 2 runs (179 atoms): 268 to 1,165 s each on one H200.", "permittivities by perturbation theory, in r²SCAN and then DD-PBE0, in our DFT code (180 atoms): 198 s on one H200.", "single points in r²SCAN, TASK, HSE06, HISS, DD-PBE0, DD-RSH-CAM, with the search for lower states, in our DFT code (180 atoms): 219 s on one H200.", "G₀W₀ on r²SCAN, in our DFT code (180 atoms): 44 s on one H200.", "effective masses by perturbation theory, in r²SCAN, TASK and HSE06, in our DFT code (180 atoms): 33 s on one H200.", "r²SCAN relaxations that test the cell's ageing, in our DFT code (179 atoms): 97 s on one H200."]}